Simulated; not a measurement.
{"formula": "PbTiO4", "space_group": "I4_1md", "property": "Seebeck coefficient against doping and temperature", "of": {"carriers": "electrons"}, "method": {"name": "Boltzmann equation at a constant relaxation time, on r²SCAN's bands with spin–orbit coupling", "program": "The DFT code and BoltzTraP2 26.3.1", "known_error": "In our only tests with gaps over 1 eV in r²SCAN, on three oxides and TiCoSb, whose gaps reach 2.2 eV, it fell short of all 14 measured coefficients, typically by a third."}, "notes": ["BoltzTraP2 interpolated the bands from 102 k-points that symmetry leaves distinct, and misses further points near the edges by about 1 meV.", "Each mass is that of one parabolic band with as many electrons and the same conductivity or Seebeck coefficient.", "The values without an axis are for grains of all orientations side by side.", "While one sign of carrier conducts, the coefficient depends on how the relaxation time changes with energy, and not on its length. The second set of values has scattering in proportion to the density of states, which in doped crystals missed measurements by more, nearly always falling short, and sometimes had the wrong sign.", "Doping only moves the Fermi level in the static crystal's bands, which is crude at 10²¹ per cm³. Phonon drag and polarons are left out, and whether the crystal can be so doped or so heated isn't calculated.", "The remaining notes are on the crystal's structure and ground state.", "The gap in r²SCAN is typically 20 to 30% too narrow, by our tests."], "caution": "Some of these results are doubtful; see the notes after them.", "values": {"net_doping_per_cm3": [1e+18, 1e+19, 1e+20, 1e+21], "seebeck_coefficient_microvolt_per_K": {"300 K": [-473, -281, -117, -35], "600 K": [-576, -380, -195, -72], "900 K": [-640, -442, -252, -107]}, "seebeck_coefficient_with_scattering_by_density_of_states_microvolt_per_K": {"300 K": [-371, -195, -74, -5], "600 K": [-499, -305, -134, -14], "900 K": [-562, -365, -179, -32]}, "seebeck_coefficient_by_axis_microvolt_per_K": {"a": {"300 K": [-472, -280, -115, -32], "600 K": [-572, -376, -190, -67], "900 K": [-633, -435, -245, -97]}, "c": {"300 K": [-474, -283, -120, -37], "600 K": [-580, -383, -198, -76], "900 K": [-645, -448, -257, -114]}}, "conductivity_over_relaxation_time_1e18_per_ohm_m_s": {"300 K": [0.055, 0.54, 5.0, 39], "600 K": [0.049, 0.49, 4.7, 37], "900 K": [0.045, 0.44, 4.3, 35]}, "conductivity_over_relaxation_time_by_axis_1e18_per_ohm_m_s": {"a": {"300 K": [0.04, 0.39, 3.6, 25], "600 K": [0.035, 0.34, 3.3, 24], "900 K": [0.031, 0.31, 3.0, 23]}, "c": {"300 K": [0.085, 0.83, 7.8, 65], "600 K": [0.078, 0.77, 7.5, 63], "900 K": [0.072, 0.72, 7.0, 60]}}, "undoped_seebeck_coefficient_microvolt_per_K": {"900 K": -598}, "undoped_seebeck_coefficient_with_scattering_by_density_of_states_microvolt_per_K": {"900 K": -806}, "undoped_seebeck_coefficient_by_axis_microvolt_per_K": {"a": {"900 K": -395}, "c": {"900 K": -819}}, "undoped_conductivity_over_relaxation_time_1e18_per_ohm_m_s": {"900 K": 0.00059}, "undoped_conductivity_over_relaxation_time_by_axis_1e18_per_ohm_m_s": {"a": {"900 K": 0.00046}, "c": {"900 K": 0.00084}}, "undoped_carriers_of_each_sign_per_cm3": {"900 K": 1.1e+16}, "fermi_level_above_the_conduction_band_bottom_eV": {"300 K": [-0.07, 0.0, 0.09, 0.34], "600 K": [-0.2, -0.08, 0.06, 0.32], "900 K": [-0.37, -0.19, 0.01, 0.29]}, "conductivity_mass_in_electron_masses": {"300 K": [0.52, 0.52, 0.56, 0.73], "600 K": [0.58, 0.58, 0.6, 0.76], "900 K": [0.63, 0.64, 0.65, 0.81]}, "seebeck_mass_in_electron_masses": {"300 K": [0.85, 0.88, 0.94, 1.2], "600 K": [0.95, 0.96, 0.99, 1.2], "900 K": [1.0, 1.0, 1.1, 1.3]}, "highest_power_factor_over_relaxation_time_1e10_W_per_m_K2_s": {"300 K": 6.9, "600 K": 20, "900 K": 40}, "doping_at_that_power_factor_per_cm3": {"300 K": 9e+19, "600 K": 3e+20, "900 K": 1e+21}, "seebeck_coefficient_at_that_power_factor_microvolt_per_K": {"300 K": -126, "600 K": -124, "900 K": -107}, "gap_of_these_bands_eV": 1.54}, "structure": {"cell": {"a": 6.745, "c": 6.41}, "sites": [["Pb", "4a", 0, 0, 0], ["Ti", "4a", 0, 0, 0.4947], ["O", "8b", 0, 0.3021, 0.5214], ["O", "8b", 0, 0.3105, 0.9758]], "relaxed_in": "r²SCAN", "starting_structure": "a calculated one from the Alexandria database"}, "ground_state": {"method": "r²SCAN", "program": "dft", "energy_above_hull_meV_per_atom": 75, "magnetic_order": "none"}, "notes_on_the_results": {"notes": ["The bands have a gap of 1.54 eV, against a gap of 1.52 eV without spin–orbit coupling.", "Within 0.3 eV of their bottom, the conduction bands have minima at Γ (one valley) and at Γ (one valley, 0.02 eV higher).", "The undoped values hang on the gap, and the coefficient above all on the assumption that electrons and holes have the same relaxation time. At 900 K they hold only for a perfect crystal, since a real one's defects can outnumber so few carriers. At 900 K the coefficient can be tens of μV/K off, since the sums count no state over 18 kT from the Fermi level. At 300 and 600 K the gap is too wide for the sums to give them.", "The highest power factor is sought among the dopings of 10¹⁷ to 10²¹ per cm³ that give the coefficient the carriers' own sign, and leave the Fermi level within 0.5 eV of the gap. At 900 K it is still rising at one of those limits."]}, "run_times": {"this_property": ["r²SCAN+SOC single point with band energies, 3 runs (12 atoms, 4×4×4 k-mesh): from 14 s (bands at 36 k-points) to 18 s (bands at 59 k-points) on 16 vCPUs (Intel Xeon), summing to 47 s.", "BoltzTraP2, band interpolation and Boltzmann transport (12 atoms, 22 bands, 102 irreducible k-points): 10 s on 4 vCPUs (AMD EPYC).", "BoltzTraP2, band interpolation and search for valleys (12 atoms, 22 bands, 102 irreducible k-points): 3 s on 4 vCPUs (AMD EPYC).", "Together these used 13 vCPU-minutes."]}}